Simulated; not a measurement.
{"formula": "Nb2Co2InSb", "space_group": "I-42d", "property": "quasiparticle band gap", "method": {"name": "G₀W₀ from r²SCAN with the DFT code's correction for the incomplete basis, without phonons or spin–orbit coupling, but for the values that name the coupling", "program": "The DFT code, with the basis correction from", "known_error": "In our tests on 9 compounds of Fe, Co or Ni, G₀W₀ from r²SCAN with the basis correction and the self-energy's diagonal alone missed 9 measured band gaps by 0.3 eV on average (by 35% in the median) and by 0.4 at worst, and was too wide in 8 and too narrow in 1. Spin–orbit coupling was included in 7 of those tests."}, "notes": ["If the gap lies between d levels of Co, it is among the least sure in GW, and can change by over 0.5 eV with the functional that GW starts from.", "For the gap with spin–orbit coupling, each band edge is moved as the coupling moves it in r²SCAN.", "Coordinates of k are in the reciprocal axes of the conventional cell."], "caution": "Some of these results are doubtful; see the notes after them.", "structure": {"cell": {"a": 5.924, "c": 11.856}, "sites": [["Nb", "8c", 0, 0, 0.2473], ["Co", "8d", 0.2622, 0.25, 0.125], ["In", "4a", 0, 0, 0], ["Sb", "4b", 0, 0, 0.5]], "relaxed_in": "r²SCAN", "starting_structure": "a calculated one from the Open Quantum Materials Database"}, "values": {"band_gap_eV": 0.92, "gap_type": "direct, or nearly so", "valence_top_at": "Γ", "conduction_bottom_at": "Γ", "least_direct_gap_eV": 0.92, "numerical_error_eV": 0.25, "quasiparticle_weight_at_valence_top": 0.74, "quasiparticle_weight_at_conduction_bottom": 0.7, "gap_between_the_same_states_in_r²SCAN_eV": 0.81, "gap_between_the_same_states_with_bare_exchange_eV": 4.4, "band_gap_with_spin_orbit_eV": 0.87, "least_direct_gap_with_spin_orbit_eV": 0.87}, "ground_state": {"method": "r²SCAN", "program": "dft", "energy_above_hull_meV_per_atom": 0, "band_gap_eV": 0.82, "band_gap_with_spin_orbit_eV": 0.76, "magnetic_order": "none"}, "notes_on_the_results": {"notes": ["Other k-points, in another valley or along a flat band, lie so near an edge in energy that whether the gap is direct is too close to tell. Taken at face value, the conduction band is 0.03 eV higher at the zone-boundary point k = (0, 0, 1) than at Γ.", "On 64 k-points, with the screening and the empty bands cut off at 100 eV, G₀W₀'s gap is an unconverged 1.26 eV between the final edge states. Extrapolating the mesh, from 32 and 64 points, changes that by 0.00 eV. The DFT code's own correction for the incomplete basis, taken from two further runs on that finer mesh, one without it and one with it and with the program's own choice of bands and screening cutoff, changes it by −0.34 eV. The numerical error is about ±0.25 eV, mostly from the basis. The basis's share of that error isn't measured for this crystal, but is taken as 40% of the correction, and at least 0.25 eV.", "The compact d levels of Co converge very slowly with the basis in GW, so where they form a band edge, the gap rests on the DFT code's correction for that basis, and may be off by a few tenths of an eV. Its accuracy isn't established for Co, where the error may be larger.", "As is usual, this G₀W₀ takes only the self-energy's diagonal, and linearises the quasiparticle equation. The weights Z are from the runs without the basis correction.", "The DFT code gives the quasiparticle levels and their correction for the basis, and our own scripts extrapolate them in k-points and interpolate them onto a denser mesh of k-points."]}, "run_times": {"this_property": ["G₀W₀@r²SCAN quasiparticle energies with their ground state (12 atoms, 32 k-points, 560 bands, 100 eV screening cutoff): 3.3 min on 4 vCPUs (Intel Xeon).", "G₀W₀@r²SCAN quasiparticle energies with their ground state (12 atoms, 4×4×4 k-mesh, 560 bands, 100 eV screening cutoff): 2.3 min on 16 vCPUs (Intel Xeon).", "r²SCAN single point with band energies (12 atoms, 147 k-points, bands at 10 k-points): 25 s on 4 vCPUs (Intel Xeon).", "G₀W₀@r²SCAN quasiparticle energies without the basis correction, with their ground state (12 atoms, 4×4×4 k-mesh, 560 bands, 100 eV screening cutoff): 2.0 min on 16 vCPUs (Intel Xeon).", "G₀W₀@r²SCAN quasiparticle energies with the basis correction, with their ground state (12 atoms, 4×4×4 k-mesh, 394 bands, 100 eV screening cutoff): 2.6 min on 16 vCPUs (Intel Xeon).", "r²SCAN+SOC single point with band energies (12 atoms, 75 k-points, with a search for the band edges over many further k-points): 44 s on 16 vCPUs (Intel Xeon).", "Together these used 2.3 vCPU-hours."]}}